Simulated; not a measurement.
{"formula": "YAgO2", "space_group": "P6_3/mmc", "property": "spin–orbit splittings at the band edges", "method": {"name": "r²SCAN with spin–orbit coupling", "program": "dft", "known_error": "In our tests on 11 semiconductors with no atom heavier than tellurium, r²SCAN's split-off energies were typically 5% under the measured ones (in Carrier and Wei, arXiv:cond-mat/0403409), while its gaps are usually too narrow, and its spin splittings have had only one test against measurement (Sakano et al., arXiv:1205.3005)."}, "notes": ["The bands, and so the gap, were made self-consistent with spin–orbit coupling, with no atom moved.", "The crystal has an inversion, which with time reversal keeps every level twofold, so no band's spins are split.", "The remaining notes are on the crystal's structure and ground state.", "r²SCAN puts Cu's and Ag's filled d levels too high, so such a compound's gap is typically 0.8 to 1.5 eV too narrow, and can close."], "values": {"r²SCAN_gap_without_the_coupling_eV": 2.89, "r²SCAN_gap_with_the_coupling_eV": 2.86, "valence_top_at": "M", "conduction_bottom_at": "Γ", "valence_spin_splitting_meV": 0, "valence_spin_splitting_coefficient_α_eV_Å": 0, "conduction_spin_splitting_meV": 0, "conduction_spin_splitting_coefficient_α_eV_Å": 0}, "structure": {"cell": {"a": 3.504, "c": 12.408}, "sites": [["Ag", "2c", "1/3", "2/3", 0.25], ["Y", "2a", 0, 0, 0], ["O", "4f", "1/3", "2/3", 0.0841]], "relaxed_in": "r²SCAN", "starting_structure": "a calculated one from the Materials Project"}, "ground_state": {"method": "r²SCAN", "program": "dft", "energy_above_hull_meV_per_atom": 0, "magnetic_order": "none"}, "notes_on_the_results": {"notes": ["Without the coupling, neither edge is a threefold level that lies clear of the other bands, so no split-off energy is given."]}, "run_times": {"this_property": ["r²SCAN+SOC single point with band energies (8 atoms, 98 k-points, with a search for the band edges over many further k-points): 7 s on 16 vCPUs (AMD EPYC)."]}}